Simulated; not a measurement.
{"formula": "La2ZnO4", "space_group": "C2/m", "property": "phonon spectrum", "method": {"name": "harmonic phonons by finite displacements in r²SCAN", "program": "Our DFT code for the forces and phonopy 4.13 for the interpolation, with our own scripts for the force constants and sums", "known_error": "In our tests of r²SCAN, 11 of 136 crystals with a measured structure had an imaginary mode, and in 7 crystals whose lowest mode was at 20i to 73i cm⁻¹, VASP's lay within 9 cm⁻¹ of it."}, "notes": ["The force constants are from frozen waves at 6 distinct wavevectors, on a superlattice that is at least 7 Å across.", "The LO–TO splitting is from Born charges and ε∞ found by perturbation theory in our DFT code with r²SCAN.", "The optical frequencies at Γ are without the shift of the longitudinal modes.", "The zone's boundary is listed only where a wave doubles the cell.", "The dispersion's lines are in the reciprocal axes of the conventional cell, and run from Γ up to the wave that doubles the primitive cell. A point with * is interpolated, which is least sure for the lowest branches, and can make a real mode imaginary. At ζ = 0 the longitudinal modes have their shift for that direction. On a superlattice under 10 Å across, a low mode with * can be off by half or more, as one was in our test of HfVGe.", "A negative frequency is an imaginary one.", "Wavevectors q are in the reciprocal axes of the conventional cell.", "The remaining notes are on the crystal's structure and ground state.", "The gap in r²SCAN is typically 20 to 30% too narrow, by our tests."], "caution": "Some of these results are doubtful; see the notes after them.", "values": {"has_imaginary_modes": true, "most_imaginary_frequency_cm-1": -60, "most_imaginary_at": "q = (0, 0, 1/2)", "highest_frequency_cm-1": 718, "optical_frequencies_at_gamma_cm-1": [-60, -56, 70, 82, 84, 101, 107, 107, 127, 132, 161, 178, 180, 199, 205, 209, 210, 224, 229, 230, 261, 265, 275, 301, 307, 309, 324, 329, 349, 351, 364, 385, 451, 492, 526, 598, 602, 654, 665], "highest_longitudinal_frequency_at_gamma_cm-1": 718, "frequencies_at_zone_boundary_cm-1": {"q = (0, 0, 1/2)": [-60, -57, 39, 41, 64, 65, 79, 85, 98, 102, 117, 120, 133, 141, 176, 183, 192, 194, 219, 219, 230, 234, 237, 256, 278, 296, 300, 303, 323, 346, 348, 353, 357, 370, 410, 482, 521, 531, 596, 604, 665, 689], "q = (1, 0, 1/2)": [-59, -58, 46, 69, 74, 79, 90, 93, 96, 109, 113, 131, 137, 145, 165, 172, 183, 193, 200, 224, 241, 246, 253, 256, 273, 287, 299, 310, 316, 317, 345, 353, 354, 358, 433, 481, 506, 515, 606, 616, 655, 703], "q = (1, 0, 0)": [-59, -58, 60, 72, 74, 79, 83, 89, 93, 102, 117, 120, 141, 143, 174, 177, 179, 204, 214, 217, 235, 244, 246, 262, 271, 277, 294, 312, 318, 326, 353, 354, 354, 375, 444, 468, 507, 522, 606, 627, 639, 692], "q = (1/2, 1/2, 0)": [-56, -47, 17, 22, 102, 102, 112, 115, 127, 130, 133, 142, 156, 169, 174, 181, 192, 197, 219, 229, 239, 255, 272, 280, 285, 287, 293, 302, 305, 308, 317, 364, 372, 393, 430, 455, 485, 494, 580, 597, 642, 657], "q = (1/2, 1/2, 1/2)": [-54, -46, -22, 38, 101, 103, 104, 108, 116, 130, 134, 140, 163, 173, 181, 185, 202, 202, 220, 223, 238, 240, 270, 276, 281, 286, 295, 301, 306, 314, 321, 364, 374, 390, 436, 446, 488, 493, 582, 594, 642, 658]}, "dispersion_cm-1": {"(ζ, 0, 0)": {"ζ = 0": [-60, -57, 0, 0, 0, 70, 82, 84, 102, 107, 107, 127, 132, 161, 180, 180, 199, 205, 210, 220, 229, 230, 240, 261, 275, 276, 301, 309, 324, 327, 349, 351, 364, 385, 443, 469, 517, 526, 602, 611, 665, 665], "ζ = 5/12*": [-60, -57, 33, 37, 55, 75, 80, 82, 102, 110, 112, 117, 131, 159, 176, 179, 201, 201, 209, 219, 231, 235, 239, 261, 272, 286, 299, 309, 319, 329, 351, 353, 358, 381, 443, 467, 515, 524, 602, 618, 648, 682], "ζ = 1/2*": [-60, -57, 39, 43, 63, 77, 79, 82, 100, 113, 113, 115, 128, 158, 176, 178, 198, 201, 210, 218, 232, 236, 240, 262, 271, 287, 298, 309, 318, 329, 351, 353, 356, 380, 443, 467, 514, 523, 603, 620, 646, 685], "ζ = 1": [-59, -58, 60, 72, 74, 79, 83, 89, 93, 102, 117, 120, 141, 143, 174, 177, 179, 204, 214, 217, 235, 244, 246, 262, 271, 277, 294, 312, 318, 326, 353, 354, 354, 375, 444, 468, 507, 522, 606, 627, 639, 692]}, "(0, ζ, 0)": {"ζ = 0": [-57, 0, 0, 0, 44, 70, 82, 84, 101, 107, 109, 127, 132, 161, 178, 199, 205, 209, 210, 224, 229, 230, 261, 265, 273, 275, 301, 307, 309, 329, 348, 349, 364, 385, 451, 492, 498, 526, 598, 602, 654, 665], "ζ = 1/2*": [-56, -47, -26, 39, 101, 105, 112, 115, 117, 125, 140, 148, 162, 169, 171, 174, 196, 197, 220, 227, 250, 253, 269, 276, 277, 283, 294, 303, 305, 312, 320, 361, 377, 393, 429, 455, 484, 494, 581, 597, 643, 657], "ζ = 1": [-59, -58, 60, 72, 74, 79, 83, 89, 93, 102, 117, 120, 141, 143, 174, 177, 179, 204, 214, 217, 235, 244, 246, 262, 271, 277, 294, 312, 318, 326, 353, 354, 354, 375, 444, 468, 507, 522, 606, 627, 639, 692]}, "(0, 0, ζ)": {"ζ = 0": [-60, -57, 0, 0, 0, 70, 82, 84, 102, 107, 107, 127, 132, 161, 180, 186, 199, 205, 209, 210, 229, 230, 231, 261, 275, 299, 301, 309, 324, 324, 349, 351, 364, 385, 400, 482, 525, 526, 599, 602, 665, 689], "ζ = 1/4*": [-60, -57, 24, 26, 53, 72, 74, 80, 97, 103, 114, 127, 137, 151, 176, 181, 196, 200, 215, 217, 230, 232, 233, 259, 276, 298, 302, 303, 323, 334, 348, 352, 363, 375, 406, 482, 522, 529, 597, 603, 665, 689], "ζ = 5/12*": [-60, -57, 37, 39, 66, 66, 79, 82, 95, 102, 117, 126, 132, 142, 176, 182, 193, 195, 218, 219, 230, 233, 237, 256, 277, 296, 301, 303, 323, 344, 348, 352, 359, 370, 409, 482, 521, 530, 596, 604, 665, 689], "ζ = 1/2": [-60, -57, 39, 41, 64, 65, 79, 85, 98, 102, 117, 120, 133, 141, 176, 183, 192, 194, 219, 219, 230, 234, 237, 256, 278, 296, 300, 303, 323, 346, 348, 353, 357, 370, 410, 482, 521, 531, 596, 604, 665, 689]}}, "density_of_states": {"bin_width_cm-1": 40, "percent_of_modes": [2, 5, 12, 9, 9, 10, 9, 11, 5, 6, 2, 2, 5, 0, 3, 2, 4, 1], "percent_imaginary": 5.0}, "mean_frequency_cm-1": null, "zero_point_energy_meV_per_atom": null, "vibrational_entropy_J_per_K_mol_atoms": null, "isochoric_heat_capacity_J_per_K_mol_atoms": null}, "structure": {"cell": {"a": 13.957, "b": 3.816, "c": 10.078, "beta": 118.47}, "sites": [["La", "4i", 0.1161, 0, 0.4512], ["La", "4i", 0.3482, 0, 0.1868], ["Zn", "4i", 0.341, 0, 0.7846], ["O", "4i", 0.0756, 0, 0.6561], ["O", "4i", 0.2588, 0, 0.3637], ["O", "4i", 0.2907, 0, 0.9221], ["O", "4i", 0.4447, 0, 0.7211]], "relaxed_in": "r²SCAN", "starting_structure": "a guess, made by putting other elements into another crystal's structure, and relaxing or resizing it with learned potentials"}, "ground_state": {"method": "r²SCAN", "program": "our DFT code", "energy_above_hull_meV_per_atom": 47, "magnetic_order": "none"}, "notes_on_the_results": {"notes": ["There are imaginary modes at 6 of the 6 wavevectors that were calculated. The lowest calculated mode is 60i cm⁻¹ at q = (0, 0, 1/2). It has 76% of its kinetic energy on Zn and 20% on O, and moves the atoms mostly along b. So the crystal would distort at 0 K, unless zero-point motion prevents it. Heat can make such a structure stable, which harmonic phonons can't show.", "The sums over the modes don't count as values, since they need every mode to be real. With every imaginary mode, which is 5.0% of all, taken as a real one of the same size, the sums over the zone give a mean frequency of 267 cm⁻¹, a zero-point energy of 49.6 meV per atom, and at 298 K an entropy of 26.9 and a heat capacity of 21.1 J/(K·mol of atoms). The lowest gap in the spectrum runs from 531 to 580 cm⁻¹.", "The remaining notes are on the crystal's structure and ground state.", "Another structure of this formula, one from the Materials Project in space group Pnma, lies 10 meV per atom below the crystal."]}, "run_times": {"this_property": ["Our DFT code, r²SCAN single point, 31 runs (14 atoms, 64 k-points): 27 to 37 s each on 4 vCPUs (AMD EPYC), summing to 16 min.", "Our DFT code, r²SCAN single point, 87 runs (28 atoms, 32 k-points): 16 to 35 s each on 16 vCPUs (AMD EPYC), summing to 33 min.", "Our DFT code, r²SCAN DFPT permittivity and Born charges with their ground state (14 atoms, 48 k-points, further k-points of its own for the field's response): 16 s on 16 vCPUs (AMD EPYC).", "phonopy, phonon spectrum and thermal properties from given force constants (14 atoms): 16 s on 4 vCPUs (Intel Xeon).", "phonopy, phonon density of states from given force constants (14 atoms): 6 s on 4 vCPUs (Intel Xeon).", "phonopy, phonon dispersion from given force constants (14 atoms): 1 s on 4 vCPUs (Intel Xeon).", "Together these used 9.9 vCPU-hours."]}}